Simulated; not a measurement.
{"formula": "BaIrAuSb2", "space_group": "P4/nmm", "property": "band gap", "method": {"name": "HSE06, without phonons or spin–orbit coupling, but for the values that name the coupling", "program": "dft", "known_error": "In our tests HSE06 closed several narrow gaps, of up to 0.3 eV, and an optical one of 0.75 eV. A zero can also be false where the real crystal has a lower symmetry."}, "values": {"band_gap_eV": 0.0, "band_gap_with_spin_orbit_eV": 0.0}, "structure": {"origin_choice": 2, "cell": {"a": 4.786, "c": 10.625}, "sites": [["Ba", "2c", 0.25, 0.25, 0.2475], ["Ir", "2c", 0.25, 0.25, 0.6087], ["Au", "2a", 0.75, 0.25, 0], ["Sb", "2b", 0.75, 0.25, 0.5], ["Sb", "2c", 0.25, 0.25, 0.8545]], "relaxed_in": "r²SCAN+rVV10", "starting_structure": "a calculated one from the Open Quantum Materials Database"}, "ground_state": {"method": "r²SCAN+rVV10", "program": "dft", "energy_above_hull_meV_per_atom": 63, "band_gap_eV": 0.0, "band_gap_with_spin_orbit_eV": 0.0, "magnetic_order": "none"}, "notes_on_the_results": {"notes": ["When HSE06 is made self-consistent with spin–orbit coupling, there is still no gap.", "The remaining notes are on the crystal's structure and ground state.", "The crystal's relaxation began in space group P2_1/m with 10 atoms in the primitive cell, and ended within 0.03 Å of the higher symmetry of space group P4/nmm."]}, "run_times": {"this_property": ["HSE06 single point with band energies (10 atoms, 64 k-points, bands at 8 k-points): 45 s on 16 vCPUs (AMD EPYC).", "r²SCAN+SOC single point with band energies (10 atoms, 100 k-points, with a search for the band edges over many further k-points): 24 s on 16 vCPUs (AMD EPYC).", "HSE06+SOC single point with band energies (10 atoms, 64 k-points, bands at 3 k-points): 3.5 min on 32 vCPUs (AMD EPYC).", "r²SCAN single point (10 atoms, 40 k-points): 10 s on 4 vCPUs (AMD EPYC).", "r²SCAN single point (10 atoms, 384 k-points): 12 s on 16 vCPUs (AMD EPYC).", "r²SCAN single point with band energies (10 atoms, 196 k-points, bands at 232 k-points): 15 s on 16 vCPUs (AMD EPYC).", "Together these used 2.3 vCPU-hours."]}}